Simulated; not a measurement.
{"formula": "C9H8MnO6", "space_group": "P2_1", "property": "surface energy and band edges", "of": {"face": "(0 1 0)", "terminations": ["HO (out of HO3), with H at 0.60 Å beneath it as cut", "2 O (out of HO3), with CH at 0.44 Å beneath it as cut"]}, "method": {"name": "r²SCAN+rVV10 on a slab", "program": "dft"}, "notes": ["The cut shares one plane's atoms unevenly between the two sides, and a face that ends in a whole plane can have very different values.", "The slab's two sides differ, so its energy and stress are their means, and any pair of numbers is in the order of the terminations.", "The slab is bare and stoichiometric. A learned potential (PET-OMat) chose its cut.", "The remaining notes are on the crystal's structure and ground state.", "Without a U, the gap in r²SCAN+rVV10 of a compound with moments on an open d shell can be several times too narrow.", "r²SCAN+rVV10 can choose the wrong magnetic order, or give one to a crystal that really has none."], "caution": "Some of these results are doubtful; see the notes after them.", "structure": {"cell": {"a": 5.068, "b": 9.323, "c": 9.577, "beta": 87.67}, "sites": [["Mn", "2a", 0.2191, 0.0066, 0.4474], ["H", "2a", 0.0286, 0.7923, 0.6107], ["H", "2a", 0.1215, 0.6836, 0.033], ["H", "2a", 0.2197, 0.3625, 0.4519], ["H", "2a", 0.1715, 0.6187, 0.2742], ["H", "2a", 0.1629, 0.2213, 0.1626], ["H", "2a", 0.4061, 0.7127, 0.1648], ["H", "2a", 0.4367, 0.0571, 0.0643], ["H", "2a", 0.4879, 0.9081, 0.8493], ["C", "2a", 0.0219, 0.2692, 0.9603], ["C", "2a", 0.0423, 0.3576, 0.8428], ["C", "2a", 0.1856, 0.2894, 0.0713], ["C", "2a", 0.239, 0.4644, 0.8343], ["C", "2a", 0.2863, 0.5657, 0.7151], ["C", "2a", 0.289, 0.7169, 0.2632], ["C", "2a", 0.3819, 0.3935, 0.0647], ["C", "2a", 0.4089, 0.4771, 0.9455], ["C", "2a", 0.4852, 0.7247, 0.3778], ["O", "2a", 0.046, 0.385, 0.4151], ["O", "2a", 0.095, 0.6051, 0.6415], ["O", "2a", 0.1204, 0.8403, 0.2668], ["O", "2a", 0.3633, 0.1188, 0.6165], ["O", "2a", 0.5167, 0.6127, 0.6943], ["O", "2a", 0.5077, 0.3344, 0.5453]], "relaxed_in": "r²SCAN+rVV10", "starting_structure": "a measured one from the Crystallography Open Database", "slab": {"atoms": 288, "thickness_A": 28.0, "surface_cell": {"a": 9.58, "b": 10.14, "gamma": 87.7}}}, "values": {"mean_surface_energy_J_per_m2": null, "ionisation_energy_eV": null, "electron_affinity_eV": null}, "ground_state": {"method": "r²SCAN+rVV10", "program": "dft", "energy_above_hull_meV_per_atom": 181, "magnetic_order": "antiferromagnetic"}, "notes_on_the_results": {"notes": ["As cut, the slab has an electric field inside, from a polar cut or from charge that passes between its sides, and it wasn't relaxed. Another termination of this face needn't have one. Such a field tilts a slab's levels, and makes its energy depend on its thickness. So its figures are unreliable, and none is given as a value.", "The cut breaks 2.1 Mn–O (2.08 Å) bonds per nm², besides 2.1 H···O (1.80 Å) hydrogen bonds, for the two new faces together.", "The remaining notes are on the crystal's structure and ground state.", "Its volume ends 8% smaller than in the measured structure from which it began. The calculation leaves out thermal and zero-point expansion."], "on_the_method": {"known_error": "None applies, since it gives no value."}}, "run_times": {"this_property": ["The learned potential PET-OMat, first guess at the structure, which DFT may not use (96 atoms): 43 s on 4 vCPUs (AMD EPYC).", "The learned potential PET-OMat, screening and relaxations of candidate slabs, 6 runs: from 9 s (at most 96 atoms) to 18 min (at most 200 atoms, 5 faces) on 16 vCPUs (AMD EPYC), summing to 41 min.", "r²SCAN+rVV10 relaxation in a fixed cell, 2 runs (4 k-points, spin-polarised, cell with vacuum, 10 steps): 2.4 min (192 atoms) and 4.8 min (288 atoms) on 16 vCPUs (AMD EPYC).", "r²SCAN+rVV10 single point, 8 runs (spin-polarised): from 24 s (96 atoms, 16 k-points) to 4.0 min (288 atoms, 6 k-points, cell with vacuum) on 16 vCPUs (AMD EPYC), summing to 13 min.", "r²SCAN+rVV10 single point with band energies, 2 runs (spin-polarised): 15 s (96 atoms, 8 k-points, bands at 1 k-point) and 7.0 min (288 atoms, 6 k-points, bands at 12 k-points, cell with vacuum) on 16 vCPUs (AMD EPYC).", "HSE06 single point with band energies (96 atoms, 8 k-points, bands at 1 k-point, spin-polarised): 2.0 min on 32 vCPUs (AMD EPYC).", "HSE06 single point (192 atoms, 4 k-points, spin-polarised, cell with vacuum): 11 min on 16 vCPUs (AMD EPYC).", "Together these used 22 vCPU-hours.", "These runs were for 3 cuts of its faces together."]}}